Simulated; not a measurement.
{"material": "amorphous Si₅₆B₄₄ oxynitride with 54% N", "family": "silicate glasses and oxynitrides", "design": {"base": "Si", "second": "B", "second_percent": 44, "third": null, "third_percent": 0, "fourth": null, "fourth_percent": 0, "nitrogen": 54}, "nominal_atomic_percent": {"B": 18.32, "N": 31.51, "O": 26.85, "Si": 23.32}, "method": "One cell of this glass, which learned potentials quenched from the melt and DFT then relaxed. One cell's values scatter about the glass's. Springs kept the hot anions from pairing. So fast a quench leaves more disorder than a real glass has, and the composition may really crystallise or unmix. VASP then calculated the cells in r²SCAN+rVV10 at one k-point, without spin. A cell counts as relaxed if no force is over 0.15 eV/Å. A learned potential proposes how the ions follow a strain or a field, and directions in which it slides are pinned. That can leave one cell's modulus a fifth too high. The moduli are Voigt's averages, an upper bound. Neighbours are counted within 1.32 times the cation's usual distance to its three nearest anions, and their means are over the cations. The mean bond length averages each kind of bond's median. The formation energy is from the elements' crystals and molecules, whose runs had their own cutoff and k-meshes, with no correction. The electrons' responses are plain r²SCAN's. The spectrum is of independent electrons on a finer mesh, with the empty bands raised by HSE06's shift. Tauc's line is fitted where α is 30,000 to 200,000 per cm, and no gap is given where it ends well below the cells' lowest transitions. The index is at 633 nm, from ε∞ in a finite field, with that spectrum's dispersion.", "check_against_measurements": {"summary": "Against measurements on dense films and bulk glasses of oxides and oxynitrides, this method's mean error, and its root-mean-square error in a change, were: density 1% low and 5% (45 cases); Young's modulus 18% low and 21% (29 cases); index 1% high and 3% (34 cases); dielectric constant κ 3% low and 37% (76 cases); Tauc gap 13% low and 23% (31 cases, and 1 with no value). Over amorphous materials of all sorts, they were 1% high and 2% for 50 bond lengths, and 1% high and 13% for 53 coordination numbers. No formation energy or thermal conductivity was compared.", "properties": {"density": {"bar": "met", "least_change_taken_as_resolved": "12%"}, "Young's modulus": {"bar": "missed, with an error in a change of 21% (23% among films), against a bar of 11% and 64% for predicting no change", "least_change_taken_as_resolved": "26%"}, "refractive index": {"bar": "missed, with an error in a change of 4.1% among films, against a bar of 3.5% and 19% for predicting no change", "least_change_taken_as_resolved": "7%"}, "dielectric constant κ": {"bar": "missed, with an error in a change of 37% (45% among films), against a bar of 15% and 90% for predicting no change", "least_change_taken_as_resolved": "57%"}, "Tauc gap": {"bar": "missed, with an error in a change of 23%, against a bar of 9% and 39% for predicting no change", "least_change_taken_as_resolved": "26%"}, "mean bond length": {"bar": "missed, with an error in a change of 2.7% among films, against a bar of 2% and 22% for predicting no change", "least_change_taken_as_resolved": "4%"}, "mean coordination number": {"bar": "missed, with an error in a change of 13% (15% among films), against a bar of 10% and 69% for predicting no change", "least_change_taken_as_resolved": "17%"}}}, "atoms_in_the_cell": {"B": 18, "N": 32, "O": 27, "Si": 24}, "density_g_per_cm3": 2.594, "youngs_modulus_gpa": 166.816, "mean_coordination": 3.595, "mean_bond_length_angstrom": 1.601, "formation_energy_ev_per_atom": -1.745, "static_dielectric_constant": 6.037, "refractive_index": 1.78, "tauc_gap_ev": 4.787, "bulk_modulus_gpa": 116.592, "shear_modulus_gpa": 66.116, "electronic_dielectric_constant": 3.1, "hse06_gap_between_levels_at_gamma_ev": 4.505, "failures": [], "structure_from_the_learned_potential": {"cubic_cell_side_angstrom": 10.38, "positions_angstrom": {"B": [[1.57, 0.091, 2.94], [3.374, 10.106, 1.385], [2.142, 0.475, 5.541], [2.594, 6.525, 9.961], [0.731, 4.759, 0.404], [10.113, 5.686, 4.264], [6.712, 5.198, 0.55], [1.158, 10.328, 7.862], [4.433, 4.289, 5.157], [3.641, 4.701, 2.994], [5.096, 0.208, 0.853], [7.591, 7.912, 6.754], [1.422, 2.373, 7.109], [8.977, 4.606, 1.912], [6.921, 9.72, 9.934], [6.766, 7.938, 0.873], [4.144, 2.604, 9.34], [2.648, 3.38, 0.906]], "N": [[9.203, 5.654, 3.146], [1.624, 5.442, 9.693], [5.683, 8.033, 1.872], [4.998, 2.994, 5.539], [1.206, 3.515, 0.978], [1.047, 0.897, 6.685], [4.548, 8.334, 4.239], [8.143, 10.096, 9.348], [2.37, 9.721, 8.165], [9.622, 6.538, 5.32], [6.919, 6.728, 4.042], [7.343, 6.494, 6.549], [3.278, 7.32, 8.942], [8.043, 7.51, 1.373], [4.072, 1.67, 8.162], [6.406, 8.327, 9.881], [4.482, 5.852, 2.975], [6.574, 3.955, 7.349], [3.913, 0.003, 0.046], [1.911, 10.082, 4.34], [9.824, 5.266, 0.749], [9.31, 3.185, 2.446], [2.958, 6.94, 0.987], [4.573, 0.093, 2.21], [2.141, 9.58, 1.883], [7.916, 4.039, 4.993], [2.359, 2.823, 6.159], [8.83, 8.098, 7.415], [0.449, 4.441, 4.51], [3.225, 4.324, 4.32], [7.416, 4.932, 1.742], [5.02, 5.525, 5.603]], "O": [[0.864, 1.206, 2.533], [8.951, 10.2, 5.574], [1.926, 5.218, 6.756], [0.923, 3.154, 8.089], [6.826, 8.957, 6.273], [9.784, 2.119, 5.026], [0.343, 7.619, 1.703], [6.72, 9.971, 3.866], [0.894, 7.56, 7.508], [4.877, 9.289, 8.131], [3.094, 2.65, 10.205], [7.01, 1.409, 5.849], [0.049, 10.032, 8.528], [2.07, 7.505, 3.586], [9.955, 5.415, 7.835], [5.424, 6.458, 8.179], [5.469, 5.868, 0.461], [9.795, 7.802, 9.765], [7.538, 2.325, 9.449], [9.824, 1.617, 0.143], [7.254, 4.906, 9.708], [5.205, 3.371, 9.598], [9.132, 1.634, 7.672], [6.368, 0.268, 0.421], [3.463, 3.973, 1.828], [2.87, 8.064, 6.118], [3.468, 0.573, 5.882]], "Si": [[6.043, 5.58, 7.011], [8.783, 1.337, 9.284], [0.083, 2.312, 1.524], [9.669, 1.102, 6.242], [9.405, 3.44, 4.154], [3.884, 2.066, 6.452], [9.243, 8.938, 8.788], [9.585, 6.993, 0.745], [7.998, 5.86, 5.109], [4.591, 6.707, 1.539], [6.702, 3.592, 8.982], [7.713, 6.354, 2.625], [2.402, 8.064, 7.669], [1.884, 7.868, 1.988], [3.815, 0.029, 8.704], [9.908, 6.827, 6.987], [1.911, 4.284, 5.356], [1.076, 4.853, 8.127], [5.212, 6.676, 4.293], [6.735, 3.05, 5.876], [7.319, 10.226, 5.361], [2.869, 8.527, 4.577], [5.028, 7.83, 8.907], [5.436, 9.262, 3.102]]}}, "structure_relaxed_by_dft": {"cubic_cell_side_angstrom": 10.384, "positions_angstrom": {"B": [[1.56, 0.078, 2.945], [3.355, 10.109, 1.372], [2.144, 0.468, 5.541], [2.596, 6.525, 9.967], [0.718, 4.761, 0.409], [10.137, 5.702, 4.268], [6.703, 5.192, 0.552], [1.155, 10.32, 7.865], [4.441, 4.304, 5.179], [3.641, 4.704, 3.001], [5.081, 0.216, 0.85], [7.613, 7.921, 6.745], [1.424, 2.37, 7.111], [8.963, 4.604, 1.917], [6.915, 9.74, 9.934], [6.767, 7.936, 0.882], [4.139, 2.598, 9.334], [2.641, 3.387, 0.902]], "N": [[9.178, 5.638, 3.182], [1.624, 5.446, 9.699], [5.692, 8.03, 1.889], [5.006, 3.006, 5.545], [1.2, 3.522, 0.978], [1.048, 0.879, 6.678], [4.539, 8.338, 4.235], [8.145, 10.104, 9.35], [2.37, 9.714, 8.147], [9.656, 6.552, 5.325], [6.92, 6.732, 4.051], [7.389, 6.494, 6.544], [3.295, 7.316, 8.956], [8.044, 7.509, 1.376], [4.062, 1.672, 8.157], [6.41, 8.338, 9.895], [4.5, 5.847, 2.979], [6.601, 3.968, 7.347], [3.895, 0.009, 0.039], [1.906, 10.073, 4.343], [9.817, 5.269, 0.759], [9.312, 3.182, 2.445], [2.947, 6.939, 0.997], [4.552, 0.086, 2.204], [2.129, 9.575, 1.885], [7.926, 4.031, 4.996], [2.359, 2.817, 6.161], [8.844, 8.114, 7.414], [0.456, 4.447, 4.507], [3.235, 4.337, 4.333], [7.401, 4.932, 1.749], [5.036, 5.536, 5.617]], "O": [[0.868, 1.206, 2.529], [8.956, 10.21, 5.549], [1.931, 5.223, 6.765], [0.918, 3.153, 8.089], [6.835, 8.963, 6.267], [9.81, 2.136, 5.036], [0.331, 7.604, 1.724], [6.721, 9.979, 3.859], [0.893, 7.558, 7.537], [4.882, 9.298, 8.132], [3.096, 2.647, 10.213], [7.003, 1.407, 5.858], [0.059, 10.048, 8.564], [2.068, 7.496, 3.596], [9.953, 5.408, 7.838], [5.456, 6.482, 8.169], [5.47, 5.888, 0.454], [9.797, 7.808, 9.77], [7.54, 2.325, 9.439], [9.827, 1.623, 0.139], [7.252, 4.902, 9.716], [5.202, 3.374, 9.579], [9.134, 1.624, 7.664], [6.352, 0.281, 0.41], [3.449, 3.979, 1.833], [2.867, 8.041, 6.121], [3.478, 0.569, 5.865]], "Si": [[6.078, 5.594, 7.008], [8.789, 1.336, 9.281], [0.083, 2.31, 1.525], [9.682, 1.1, 6.234], [9.409, 3.446, 4.15], [3.889, 2.064, 6.438], [9.253, 8.949, 8.792], [9.581, 6.995, 0.745], [8.031, 5.863, 5.092], [4.587, 6.713, 1.546], [6.704, 3.594, 8.976], [7.699, 6.36, 2.628], [2.409, 8.052, 7.677], [1.874, 7.866, 1.997], [3.806, 0.026, 8.699], [9.913, 6.828, 6.998], [1.915, 4.281, 5.36], [1.075, 4.851, 8.133], [5.216, 6.684, 4.302], [6.743, 3.055, 5.878], [7.32, 10.235, 5.356], [2.865, 8.53, 4.585], [5.042, 7.841, 8.916], [5.426, 9.271, 3.103]]}}, "run_times": ["melt and quench on the learned potential PET-MAD-S 1.6 (with VASP's single points, to correct its pressure), 6 runs (96 to 103 atoms): 6,275 to 7,249 s each on 4 vCPUs (AMD EPYC).", "r²SCAN+rVV10 relaxation in VASP, 6 runs (96 to 103 atoms): 212 to 2,183 s each on 16 vCPUs (AMD EPYC, Intel Xeon).", "r²SCAN response to a field in VASP, 4 runs (96 to 101 atoms): 585 to 920 s each on 16 vCPUs (AMD EPYC, Intel Xeon).", "r²SCAN+rVV10 force constants in VASP, 4 runs (96 to 101 atoms): 418 to 1,001 s each on 16 vCPUs (AMD EPYC).", "r²SCAN+rVV10 elastic constants in VASP, 6 runs (96 to 103 atoms): 452 to 676 s each on 16 vCPUs (AMD EPYC, Intel Xeon).", "HSE06 levels in VASP, 4 runs (96 to 101 atoms): 59 to 152 s each on 16 vCPUs (AMD EPYC, Intel Xeon).", "r²SCAN optical spectrum in VASP, 4 runs (96 to 101 atoms): 306 to 554 s each on 16 vCPUs (AMD EPYC, Intel Xeon)."]}